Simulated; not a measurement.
{"formula": "CdBeS2", "space_group": "Pmc2_1", "property": "barrier to an atom's migration", "of": {"atom": "S", "mechanism": "interstitial", "path": "the easiest that leads in all three directions"}, "method": {"name": "r²SCAN in a supercell, on paths from nudged elastic bands in the learned potential PET-MAD", "program": "The DFT code, with UPET 0.3.1 and ASE 3.30 for the paths", "known_error": "For insulators' own interstitials we have compared only four barriers with measurements, and plain r²SCAN was 0.2 to 0.4 eV too low for F in three fluorites, and 0.06 for Ag in AgBr; the highest of those barriers is about 1.0 eV."}, "notes": ["The barrier is the least energy, above the lowest form of one isolated interstitial, at which the hops that were found join into one network in three directions. The energy to make the interstitial, its binding to other defects, and zero-point motion are left out.", "The supercell has 48 atoms and repeats every 9.1 Å, with the crystal's lattice held. The supercell is neutral, but its interstitial may pass charge to the crystal's bands, and a real one may be charged.", "The potential's own figures, the hops' lengths, the neighbours at the saddle and the size corrections come from structures that the learned potential PET-MAD relaxed and DFT didn't. The potential was trained on r²SCAN.", "Each energy has its own size correction, for the strain between the defect and its periodic copies, which the potential finds in a cell of 288 atoms.", "The limiting hop is that of DFT's path, and needn't be the one that sets the potential's own barrier.", "For such a defect a potential can be much farther from DFT than for a simple ion in a salt.", "An element's sites are numbered in the order in which the structure lists them.", "The search follows a limited number of forms and hops, and can miss a lower path.", "Fixed settings of the search for hops, unless a run says otherwise: BFGS relaxes the defect's forms to 0.015 eV/Å or for 150 steps, whichever comes first. Each hop is first relaxed halfway along, in up to 5 of the roomiest ways past the atoms in between. Only hops that may bear on a barrier, and a few more, get a band, by one of those ways. Another way gets one only if its middle lies below that band's top, so a lower way can be missed. A band starts with 5 to 9 images between its ends, and has springs of 1 eV/Å² and the improved tangent. FIRE moves it to 0.3 eV/Å or for 25 steps, and then, with its top image climbing and looser limits for the others, to 0.04 eV/Å or for 80 steps. A band that passes a resting place is split there. A top image that hasn't settled is then moved on its own, by BFGS. A hop is given up if its ends relax to other places, if over 0.12 eV/Å is left on its top image, or if an atom jumps over 2.2 Å between images. In a larger cell BFGS relaxes each form and saddle to 0.01 eV/Å or for 110 steps, with a saddle kept from moving along its unstable mode, or along its band if none is found. It counts as lost there if its fastest atom's distance to one of its 4 nearest neighbours changes by over 0.3 Å. Any band still running 120 minutes into the search is stopped, and so is any relaxation at 180 minutes.", "Fixed settings of the denser bands in PET-MAD: up to 12 hops that still have no saddle, and may decide the easiest path or the barrier that was asked for, get such bands from two starts, and keep the lower. Those have 7 to 35 images between their ends, whatever number the run has set, and springs of 5 eV/Å². FIRE moves them whole for up to 250 steps, and only then do their top images climb, by BFGS. They are given up 220 minutes into the search, and in this potential the search's other two limits on time are 180 minutes longer than usual.", "Fixed settings of DFT's correction of a hop: it takes up to 10 quasi-Newton steps, which start from the potential's force constants and move no atom over 0.2 Å. They end once the next is predicted to change the energy by under 0.02 eV, or 0.06 after the last that is allowed, and that change is added. A saddle whose first forces reach 0.15 eV/Å (rms) is also tested by a step off it, if any step is left.", "The remaining notes are on the crystal's structure and ground state.", "The gap in r²SCAN is typically 20 to 30% too narrow, by our tests."], "caution": "Some of these results are doubtful; see the notes after them.", "structure": {"cell": {"a": 3.695, "b": 6.698, "c": 6.224}, "sites": [["Cd", "2a", 0, 0.1755, 0], ["Be", "2b", 0.5, 0.3453, 0.4942], ["S", "2a", 0, 0.193, 0.4058], ["S", "2b", 0.5, 0.3787, 0.8335]], "relaxed_in": "r²SCAN", "starting_structure": "a calculated one from the Alexandria database"}, "values": {"barrier_in_all_three_directions_eV": 1.66, "hops_calculated_in_DFT": [{"between": "two like forms of the interstitial", "atoms_move_by_Å": [3.49, 1.2, 1.2], "saddle_above_the_lowest_form_eV": 1.51}, {"between": "two like forms of the interstitial", "atoms_move_in_step": false, "atoms_move_by_Å": [3.47, 3.46, 1.2, 1.2], "saddle_above_the_lowest_form_eV": 1.66}, {"between": "two like forms of the interstitial", "atoms_move_by_Å": [5.97, 1.2, 1.2], "saddle_above_the_lowest_form_eV": 1.75}, {"between": "two like forms of the interstitial", "atoms_move_in_step": false, "atoms_move_by_Å": [3.46, 3.43, 1.2, 1.2], "saddle_above_the_lowest_form_eV": 1.75}], "neighbours_of_the_atom_that_moves_fastest_at_the_saddle": {"at_the_limiting_saddle": "1 Be at 2.01 Å and 1 Cd at 2.48 Å", "nearest_other_atom_there": "S at 2.03 Å", "nearest_Be_there_had_they_not_moved": "1.81 Å", "nearest_Be_when_it_is_on_its_lattice_site": "2 at 2.11 Å"}, "size_correction_in_the_barrier_eV": 0.1, "by_the_learned_potential_alone": {"barrier_in_all_three_directions_eV": 1.68, "energies_along_the_limiting_hop_without_size_correction_eV": [0.0, 0.03, 0.19, 0.39, 0.52, 0.67, 0.84, 1.07, 1.24, 1.3, 1.31, 1.33, 1.33, 1.31, 1.28, 1.24, 1.28, 1.38, 1.56, 1.64, 1.54, 1.41, 1.33, 1.32, 1.35, 1.32, 1.28, 1.21, 1.06, 0.83, 0.69, 0.62, 0.54, 0.33, 0.12, 0.02, 0.01]}}, "ground_state": {"method": "r²SCAN", "program": "dft", "energy_above_hull_meV_per_atom": 63, "magnetic_order": "none"}, "notes_on_the_results": {"notes": ["As the potential relaxes it, without DFT, the interstitial is a pair of S atoms 2.14 Å apart, in place of one on a site of S1.", "For the lowest interstitial, the limiting saddle and 2 of the other saddles, DFT's energy is that of a structure which the potential relaxed and DFT didn't, since DFT's forces on it were already small. The path also needs 1 other kind of hop, with a lower saddle, which this calculation left to the potential.", "In the potential, and before any correction for the cell's size, the limiting hop has a resting place on the way, 0.40 eV below the saddle.", "The interstitial and the saddle were both started with a spin, and ended with none.", "On the potential's interstitial and saddle, r²SCAN found forces of 0.06 eV/Å (rms), for which the change from relaxing, under 0.02 eV, was only estimated.", "Of 19 candidate hops, the potential has a finished band for 14. The search dropped 1 of the 19 beforehand, for lying over about 5 eV halfway or for sliding to another resting place. With no correction for the cell's size, it has the limiting hop's top at 1.64 eV. The lowest hops that this calculation left to the potential are one in which 3 atoms move together, by 1.56, 1.20 and 1.20 Å, with its top at 0.72 eV; one in which 4 atoms move, but not in step, by 4.09, 3.71, 1.20 and 1.20 Å, at 1.45 eV; one in which 4 atoms move, but not in step, by 5.54, 3.71, 1.20 and 1.20 Å, at 1.99 eV by a path that bows 3.1 Å. Those with no finished band include one in which 4 atoms move, by 3.83, 3.47, 1.20 and 1.20 Å, whose roughly relaxed middle lies at 2.41 eV.", "The easiest path, which crosses the crystal along a, takes 0.61 eV, by a calculation that rests partly on structures which only the potential relaxed.", "In the supercell the potential has 0.72 eV for the saddle that limits its own easiest path, and on the same structures, with no atom moved, a second potential, PET-OMat, has 0.67 eV."]}, "run_times": {"this_property": ["The learned potential PET-MAD, relaxations and nudged elastic bands for an interstitial's hops, then single points of the smaller cell in PET-OMat (49 atoms, at least 14 paths, minima and saddles relaxed again with 289 atoms): 2.4 h on 16 vCPUs (Intel Xeon).", "The learned potential PET-MAD, finite-difference Hessian to precondition DFT's steps, 5 runs (49 atoms): 37 to 49 s each on 4 vCPUs (AMD EPYC), summing to 3.7 min.", "r²SCAN single point, 7 runs (49 atoms, 1 k-point, spin-polarised): 17 to 78 s each on 4 vCPUs, summing to 4.6 min.", "Together these used 40 vCPU-hours."]}}